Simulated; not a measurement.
{"formula": "BaMg2Bi2", "space_group": "I4/mmm", "property": "refractive index and optical absorption", "method": {"name": "r²SCAN with spin–orbit coupling, by independent particles, with the shift that would give HSE06's gap without the coupling, and without excitons, local fields or phonons", "program": "dft", "known_error": "In our tests it missed 15 measured gaps of compounds of Tl, Pb or Bi by 0.4 eV on average, mostly too low, and eight refractive indices were 4% too high."}, "notes": ["Each transition is smeared by 0.1 eV, which limits how well an onset is placed.", "The remaining notes are on the crystal's structure and ground state.", "The ground state's two gaps alone don't show whether spin–orbit coupling has inverted the bands.", "Without spin–orbit coupling, the gap in r²SCAN+rVV10 of a compound of Pb, Bi or Po can be far wider than the real one, as it is in PbTe and Bi₂Te₃.", "With spin–orbit coupling a gap in r²SCAN+rVV10 is usually too narrow, unless the bands are inverted, so it needn't be nearer the real one than the gap without."], "values": {"refractive_index_at_long_wavelengths": 3.72, "electronic_permittivity": 13.9, "refractive_index_at_589_nm": 4.38, "refractive_index_at_589_nm_by_polarisation": {"across c": 4.19, "along c": 4.92}, "birefringence_at_long_wavelengths": 0.366, "birefringence_at_589_nm": 0.732, "abbe_number": null, "onset_of_direct_absorption_at_1_per_μm_eV": 0.71, "onset_above_band_gap_eV": 0.53, "onset_of_direct_absorption_at_10_per_μm_eV": 1.72, "direct_absorption_at_589_nm_per_μm": 29, "efficiency_of_an_ideal_solar_cell_0.5_μm_thick_by_direct_absorption_percent": 0.7}, "structure": {"cell": {"a": 4.625, "c": 14.981}, "sites": [["Ba", "2a", 0, 0, 0], ["Mg", "4d", 0, 0.5, 0.25], ["Bi", "4e", 0, 0, 0.372]], "relaxed_in": "r²SCAN+rVV10", "starting_structure": "a calculated one from the Alexandria database"}, "ground_state": {"method": "r²SCAN+rVV10", "program": "dft", "energy_above_hull_meV_per_atom": 21, "magnetic_order": "none"}, "notes_on_the_results": {"notes": ["Every transition is moved up by 0.18 eV, which without the coupling would make the least direct gap 0.85 eV, as in HSE06. The coupling narrows r²SCAN's least direct gap by 0.39 eV, to 0.28 eV, which the shift makes 0.46 eV. It narrows r²SCAN's band gap by 0.39 eV, and the same change turns the 0.56 eV in HSE06 into 0.17 eV.", "Some polarisation reaches 1 per μm at 0.68 eV, and at 0.82 eV all of them do, a spread of 0.14 eV. By axis, it is first reached at 0.68 eV across c and 0.82 eV along c.", "Up to 7 eV, the mean ε₂, smoothed by 0.1 eV, has a peak of 19 at 3.0 eV.", "Light of 589 nm lies above the direct gap, so the index there is the real part of a complex one, which we haven't tested and which can change fast with the wavelength. The mean index doesn't rise from 656 nm to 486, where it is 4.47 and 4.15, so it has no Abbe number.", "Sunlight (AM1.5G) offers 69.0 mA/cm² above the band gap of 0.17 eV, of which a film 500 nm thick on a mirror, with no reflection at its front, absorbs 60.5 by direct transitions. With only the radiative loss of a perfect absorber with that gap, a film's efficiency would be 0.7%.", "Without the coupling, by the same functional and shift, absorption would reach 1 per μm at 1.27 eV, which is 0.71 eV above its band gap of 0.56 eV; the spread between polarisations would be 0.15 eV; at 589 nm the absorption would be 32 per μm and the index 4.85; a film's efficiency would be 10.5%.", "The remaining notes are on the crystal's structure and ground state.", "The crystal lies 21 meV per atom above another structure of this formula, a measured one (COD 7221204) in space group P-3m1."]}, "run_times": {"this_property": ["r²SCAN single point, 2 runs (5 atoms): 5 s (75 k-points) and 6 s (243 k-points) on 4 vCPUs (AMD EPYC).", "r²SCAN single point with band energies, 4 runs (5 atoms, 147 k-points): from 6 s (bands at 11 k-points) to 14 s (bands at 88 k-points) on 4 vCPUs (AMD EPYC), summing to 34 s.", "HSE06 single point with band energies (5 atoms, 147 k-points, bands at 7 k-points): 19 s on 16 vCPUs (AMD EPYC).", "r²SCAN+SOC single point with band energies (5 atoms, 100 k-points, with a search for the band edges over many further k-points): 10 s on 16 vCPUs (AMD EPYC).", "r²SCAN+SOC ground state and band symmetries (5 atoms, 6×6×6 k-mesh): 18 s on 16 vCPUs (AMD EPYC).", "r²SCAN+SOC single point with independent-particle optics (5 atoms, 243 k-points, 15,552-point k-mesh for the optics, 128 bands): 4.7 min on 16 vCPUs (AMD EPYC).", "r²SCAN single point with independent-particle optics (5 atoms, 243 k-points, 15,552-point k-mesh for the optics, 64 bands): 48 s on 16 vCPUs (AMD EPYC).", "r²SCAN single point with independent-particle optics (5 atoms, 243 k-points, 64 bands, k·p interpolation between the k-points): 49 s on 4 vCPUs (AMD EPYC).", "Together these used 1.8 vCPU-hours."]}}